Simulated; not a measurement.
{"formula": "Ra2NiPuO6", "space_group": "Fm-3m", "property": "effective masses", "method": {"name": "r²SCAN+U without spin–orbit coupling or phonons, as the bare bands' conductivity masses, averaged over each edge's carriers at 300 K", "program": "The DFT code and BoltzTraP2 26.3.1"}, "notes": ["The distance to the next band is the least at one k-point, among the states within 0.1 eV of the edge.", "The masses are averaged over magnetic domains.", "A density-of-states mass is that of one band with both spins which would hold as many carriers.", "The moments are held in their order, which a real crystal may have lost at 300 K. Another order, even of nearly the same energy, can halve or double a heavy mass.", "These masses can depend strongly on the U, and with the same U two codes differed by a quarter in one of our tests. Real carriers in such a crystal may hop as small polarons, which are left out.", "In reality an actinide's 5f bands are much changed by spin–orbit coupling and by correlation, which are left out, so the figures for any edge that is made of them are only a rough guide.", "The remaining notes are on the crystal's structure and ground state.", "Nearly all the compounds of Ra from which the hull is built are copies of like elements' compounds, so a missing competing phase is likelier than usual.", "A partly filled 5f shell has several states in r²SCAN, and a calculation can end in one that is up to 0.1 eV per atom above the lowest, with another gap and another ranking of the magnetic orders.", "r²SCAN puts the filled 5f levels of plutonium too high and the empty ones too low, so the real gap may be much wider than r²SCAN's, as it was by 1.5 to 2 eV in our tests of three dioxides.", "r²SCAN+U can choose the wrong magnetic order, or give one to a crystal that really has none."], "caution": "Some of these results are doubtful; see the notes after them.", "structure": {"cell": {"a": 8.407}, "sites": [["Ra", "8c", 0.25, 0.25, 0.25], ["Ni", "4a", 0, 0, 0], ["Pu", "4b", 0.5, 0.5, 0.5], ["O", "24e", 0.2526, 0, 0]], "relaxed_in": "r²SCAN+U (U = 2.4 eV on Ni)", "starting_structure": "a guess, made by putting other elements into another crystal's structure, with its cell estimated from like compounds, by learned potentials and a fit to DFT's volumes"}, "values": {"electron_mass_mₑ": 11, "electron_density_of_states_mass_mₑ": 9.0, "effective_density_of_conduction_states_at_300_K_per_cm3": 6.8e+20, "conduction_bottom_at": "L", "distance_to_the_next_conduction_band_of_its_spin_eV": 0.0, "distance_to_the_conduction_bottom_of_the_other_spin_eV": 0.74, "hole_mass_mₑ": 3.6, "hole_density_of_states_mass_mₑ": 2.0, "effective_density_of_valence_states_at_300_K_per_cm3": 7.1e+19, "valence_top_at": "L", "distance_to_the_next_valence_band_of_its_spin_eV": 0.93, "distance_to_the_valence_top_of_the_other_spin_eV": 1.25}, "ground_state": {"method": "r²SCAN+U", "program": "dft", "energy_above_hull_meV_per_atom": 0, "magnetic_order": "ferromagnetic"}, "notes_on_the_results": {"notes": ["The gap of these bands, 0.68 eV, is well under HSE06's, 2.39, so their edges may be other states than the real ones, or have other shapes.", "The remaining notes are on the crystal's structure and ground state.", "The ground state's moments on plutonium are the spins alone, without the orbital moments that spin–orbit coupling brings. The real moments on plutonium, and their order, may be quite different, or they may vanish.", "A distortion to a lower symmetry strains the crystal by up to 0.4%, which is averaged out in the structure that is given."], "on_the_method": {"known_error": "We have no test on magnets or on bands as narrow as its electrons' and holes', whose masses depend strongly on the functional and the U, and whose real carriers often hop as small polarons."}}, "run_times": {"this_property": ["r²SCAN+U single point with band energies, 6 runs (10 atoms, 320 k-points, spin-polarised): from 17 s (bands at 44 k-points) to 52 s (bands at 320 k-points) on 16 vCPUs, summing to 2.9 min.", "BoltzTraP2, band interpolation and Boltzmann transport (10 atoms, 4 bands, 451 irreducible k-points): 5 s on 4 vCPUs (AMD EPYC).", "Together these used 46 vCPU-minutes."]}}